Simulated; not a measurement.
{"formula": "Y2GeO5", "space_group": "P2_1/c", "property": "Seebeck coefficient against doping and temperature", "of": {"carriers": "holes"}, "method": {"name": "Boltzmann equation at a constant relaxation time, on r²SCAN's bands with spin–orbit coupling", "program": "The DFT code and BoltzTraP2 26.3.1", "known_error": "In our only tests with gaps over 1 eV in r²SCAN, on three oxides and TiCoSb, whose gaps reach 2.2 eV, it fell short of all 14 measured coefficients, typically by a third."}, "notes": ["BoltzTraP2 interpolated the bands from 170 k-points that symmetry leaves distinct, and misses further points near the edges by about 1 meV.", "Each mass is that of one parabolic band with as many holes and the same conductivity or Seebeck coefficient.", "While one sign of carrier conducts, the coefficient depends on how the relaxation time changes with energy, and not on its length. The second set of values has scattering in proportion to the density of states, which in doped crystals missed measurements by more, nearly always falling short, and sometimes had the wrong sign.", "The highest power factor is sought among the dopings of 10¹⁷ to 10²¹ per cm³ that give the coefficient the carriers' own sign, and leave the Fermi level within 0.5 eV of the gap.", "Doping only moves the Fermi level in the static crystal's bands, which is crude at 10²¹ per cm³. Phonon drag and polarons are left out, and whether the crystal can be so doped or so heated isn't calculated.", "The remaining notes are on the crystal's structure and ground state.", "The gap in r²SCAN is typically 20 to 30% too narrow, by our tests."], "caution": "Some of these results are doubtful; see the notes after them.", "structure": {"cell": {"a": 9.33, "b": 6.914, "c": 6.77, "beta": 99.67}, "sites": [["Y", "4e", 0.0303, 0.1193, 0.2299], ["Y", "4e", 0.3496, 0.142, 0.9911], ["Ge", "4e", 0.2993, 0.6009, 0.9911], ["O", "4e", 0.105, 0.1206, 0.918], ["O", "4e", 0.1092, 0.6462, 0.9743], ["O", "4e", 0.2817, 0.0673, 0.2877], ["O", "4e", 0.3617, 0.0717, 0.6724], ["O", "4e", 0.4017, 0.691, 0.4921]], "relaxed_in": "r²SCAN", "starting_structure": "a calculated one from the Alexandria database"}, "values": {"net_doping_per_cm3": [1e+18, 1e+19, 1e+20, 1e+21], "seebeck_coefficient_microvolt_per_K": {"300 K": [719, 520, 322, 122], "600 K": [763, 565, 366, 165], "900 K": [789, 591, 392, 192]}, "seebeck_coefficient_with_scattering_by_density_of_states_microvolt_per_K": {"300 K": [711, 513, 317, 127], "600 K": [757, 559, 360, 156], "900 K": [776, 578, 379, 176]}, "seebeck_coefficient_by_axis_microvolt_per_K": {"best conducting": {"300 K": [724, 526, 327, 127], "600 K": [767, 568, 369, 167], "900 K": [788, 590, 391, 189]}, "second": {"300 K": [705, 507, 309, 111], "600 K": [752, 554, 355, 154], "900 K": [787, 589, 390, 193]}, "third": {"300 K": [676, 477, 278, 77], "600 K": [758, 560, 363, 183], "900 K": [857, 659, 463, 283]}}, "conductivity_over_relaxation_time_1e18_per_ohm_m_s": {"300 K": [0.0083, 0.083, 0.82, 7.7], "600 K": [0.007, 0.07, 0.69, 6.5], "900 K": [0.0055, 0.055, 0.55, 5.1]}, "conductivity_over_relaxation_time_by_axis_1e18_per_ohm_m_s": {"best conducting": {"300 K": [0.018, 0.18, 1.8, 18], "600 K": [0.016, 0.16, 1.6, 15], "900 K": [0.013, 0.13, 1.3, 12]}, "second": {"300 K": [0.0059, 0.059, 0.59, 5.1], "600 K": [0.0045, 0.045, 0.45, 4.0], "900 K": [0.0035, 0.035, 0.34, 3.1]}, "third": {"300 K": [0.00054, 0.0054, 0.052, 0.36], "600 K": [0.00035, 0.0035, 0.034, 0.29], "900 K": [0.00032, 0.0032, 0.032, 0.3]}}, "fermi_level_below_the_valence_band_top_eV": {"300 K": [-0.16, -0.1, -0.04, 0.04], "600 K": [-0.36, -0.25, -0.12, 0.01], "900 K": [-0.59, -0.41, -0.23, -0.03]}, "conductivity_mass_in_electron_masses": {"300 K": [3.4, 3.4, 3.4, 3.6], "600 K": [4.0, 4.0, 4.1, 4.4], "900 K": [5.1, 5.1, 5.1, 5.6]}, "seebeck_mass_in_electron_masses": {"300 K": [5.7, 5.7, 5.6, 4.6], "600 K": [4.0, 4.0, 4.0, 3.5], "900 K": [3.3, 3.3, 3.3, 3.0]}, "highest_power_factor_over_relaxation_time_1e10_W_per_m_K2_s": {"300 K": 13, "600 K": 18, "900 K": 19}, "doping_at_that_power_factor_per_cm3": {"300 K": 5e+20, "600 K": 8e+20, "900 K": 1e+21}, "seebeck_coefficient_at_that_power_factor_microvolt_per_K": {"300 K": 179, "600 K": 188, "900 K": 195}, "gap_of_these_bands_eV": 4.61}, "ground_state": {"method": "r²SCAN", "program": "dft", "energy_above_hull_meV_per_atom": 0, "magnetic_order": "none"}, "notes_on_the_results": {"notes": ["The bands have a gap of 4.61 eV, against a gap of 4.61 eV without spin–orbit coupling.", "Within 0.3 eV of their top, the valence bands have maxima at the zone-boundary point k = (0, 0.5, 0) (one valley, shared by 2 bands), at a point near k = (0.5, 0.3, 0) (2 valleys, 0.22 eV lower) and at the zone-boundary point k = (0.5, 0.5, 0) (one valley, 0.25 eV lower). Here k is in the reciprocal axes of the conventional cell. Valleys with a barrier of under 15 meV between them count as one.", "The values without an axis are for grains of all orientations side by side. In so low a symmetry the axes are the conductivity's principal ones, which are found anew at each doping and temperature. It can conduct under 5% as well along the third as it does at best, so the coefficient there is of little use."]}, "run_times": {"this_property": ["r²SCAN+SOC single point with band energies, 3 runs (32 atoms, 24 k-points): from 40 s (bands at 32 k-points) to 1.7 min (bands at 128 k-points) on 16 vCPUs, summing to 3.5 min.", "BoltzTraP2, band interpolation and Boltzmann transport (32 atoms, 26 bands, 170 irreducible k-points): 6 s on 4 vCPUs (AMD EPYC).", "BoltzTraP2, band interpolation and search for valleys (32 atoms, 26 bands, 170 irreducible k-points): 2 s on 4 vCPUs (AMD EPYC).", "Together these used 57 vCPU-minutes."]}}